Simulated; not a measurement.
{"formula": "Co2P3O10", "space_group": "C2/c", "property": "relaxed structure and formation energy", "method": {"name": "r²SCAN+U (U = 2.3 eV on Co)", "program": "dft", "known_error": "On oxides and halides with a U in our tests, it missed measured formation enthalpies by 0.03 eV per atom and volumes by 1% on average. Its competing phases and elements may have used any of our builds. Put on one zero, their energies agreed within 0.13 meV per atom in nine of ten, but about one magnetic run in fifty ended in another state."}, "notes": ["The hull is built from a list of measured and predicted phases of these elements, in the same method. Most of those were relaxed by a learned potential and then loosely by DFT, which in a few left the potential's cell as it was.", "The energies of the metals with a U, and of O₂, F₂ and Cl₂, each have a shift that is fitted to measured formation enthalpies.", "A label such as P1 counts that element's sites, in the structure's order.", "The formation energy is relative to Co's fitted energy, black P (measured enthalpies usually start from red P or else from white P, which lies higher) and O₂'s fitted energy.", "In our tests on oxides, the gap in r²SCAN with a U missed measured ones by 0.5 eV on average, and was about as often too wide as too narrow.", "r²SCAN+U can choose the wrong magnetic order, or give one to a crystal that really has none."], "caution": "Some of these results are doubtful; see the notes after them.", "values": {"formation_energy_eV_per_atom": -2.068, "energy_above_hull_meV_per_atom": 53, "band_gap_eV": 0.07, "gap_is_direct": false, "least_direct_gap_eV": 0.09, "density_g_per_cm3": 2.71, "volume_Å3_per_atom": 15.12, "magnetic_order": "antiferromagnetic", "kind_of_order_is_decided_in_this_method": true, "net_moment_μB_per_formula_unit": 0.0, "dimensions_of_bonding": 3, "is_polar": false, "nearest_neighbours_Å": {"P–O": 1.5, "Co–O": 1.9}, "neighbours": {"Co": "5 O at 1.90 to 2.19 Å [CoO₅ trigonal bipyramid]", "P1 and P2": "4 O at 1.50 to 1.61 Å", "O1": "2 P at 1.59 and 1.61 Å (133° apart)", "O2, O3 and O5": "1 P at 1.50 to 1.51 Å and 1 Co at 1.90 to 1.95 Å (P–O–Co 131 to 136°)", "O4": "1 P at 1.54 Å and 2 Co at 1.97 and 2.19 Å"}, "shortest_distances_of_other_pairs_Å": {"Co–Co": 3.25}, "lowest_mixture_of_other_formulas": [{"formula": "CoP2O6", "space_group": "C2/c", "share_of_atoms": 0.6, "formation_energy_eV_per_atom": -2.231, "structure_is_from": "the Materials Project"}, {"formula": "Co2P2O7", "space_group": "P2_1/c", "share_of_atoms": 0.367, "formation_energy_eV_per_atom": -2.133, "structure_is_from": "the Materials Project"}, {"formula": "O2", "share_of_atoms": 0.033}], "energy_above_that_mixture_meV_per_atom": 53}, "structure": {"cell": {"a": 13.455, "b": 7.894, "c": 9.384, "beta": 114.44}, "sites": [["Co", "8f", 0.2634, -0.0451, 0.0111], ["P", "4e", 0, 0.5725, 0.25], ["P", "8f", 0.1856, 0.2322, 0.7511], ["O", "8f", 0.0623, 0.3035, 0.6816], ["O", "8f", 0.0786, 0.472, 0.3846], ["O", "8f", 0.1827, 0.0555, 0.8118], ["O", "8f", 0.2127, 0.2292, 0.6071], ["O", "8f", 0.242, 0.1483, 0.125]], "relaxed_in": "r²SCAN+U (U = 2.3 eV on Co)", "before_relaxation": {"source": "a calculated one from the Materials Project", "space_group": "C2/c", "cell": {"a": 13.317, "b": 8.721, "c": 9.843, "beta": 122.67}, "sites": [["Co", "8f", 0.2245, 0.0136, 0.038], ["P", "4e", 0, 0.5763, 0.25], ["P", "8f", 0.1575, 0.2069, 0.7291], ["O", "8f", 0.0369, 0.3114, 0.6543], ["O", "8f", 0.1065, 0.4847, 0.3758], ["O", "8f", 0.1442, 0.0744, 0.8208], ["O", "8f", 0.1537, 0.1514, 0.5793], ["O", "8f", 0.235, 0.19, 0.1628]]}}, "notes_on_the_results": {"notes": ["DFT reaches this structure both by itself and after a learned potential has taken the relaxation's first steps. No distortion of lower symmetry was looked for, except any that an order of spins or orbitals brings, so the crystal may be unstable against one.", "The crystal's relaxation moved far from the starting structure.", "Through its 5 O, Co shares an edge with 1 Co, and corners with 5 P. Through its 4 O, P1 shares corners with 2 Co and 2 P (P–O–P 133°). Through its 4 O, P2 shares corners with 4 Co and 1 P (P–O–P 133°).", "Another structure of this formula, one from the Materials Project in space group P2_1/m, lies 26 meV per atom below the crystal. That structure has a formation energy of −2.094 eV per atom and 11.4 Å³ per atom, and is listed with 30 atoms in its primitive cell. On its own mesh of k-points, that structure's gap is 0.3 eV in r²SCAN+U (a full calculation may find another magnetic order, and a gap that differs by about 1 eV).", "Occupations of the d shells' natural orbitals, out of 1 for each spin, with U = 2.3 eV on Co: Co, majority 1.00 × 2, 0.99 × 3 and minority 1.00, 0.70, 0.14, 0.11, 0.09.", "The electrons with a U may settle in several states, and this is the lowest that a search found in this cell.", "The least direct gap lies at the zone-boundary point k = (0.5, 0.5, 0). Here k is in the reciprocal axes of the conventional cell."]}, "run_times": {"relaxation_and_ground_state": ["The learned potential PET-OMat, first guess at the structure, which DFT may not use (30 atoms): 19 s on 4 vCPUs (AMD EPYC).", "r²SCAN+U single point, 27 runs: from 6 s (30 atoms, 12 k-points, spin-polarised, light settings) to 60 s (30 atoms, 60 k-points, spin-polarised, light settings) on 16 vCPUs (AMD EPYC), summing to 11 min.", "r²SCAN+U search for the lowest filling of the orbitals, 3 runs (30 atoms, 9 k-points, spin-polarised, light settings): 27 s to 11 min each on 4 vCPUs (AMD EPYC), summing to 22 min.", "r²SCAN+U relaxation, 6 runs (spin-polarised): from 15 s (30 atoms, 36 k-points, 2 steps) to 3.3 min (60 atoms, 48 k-points, 14 steps) on 16 vCPUs (AMD EPYC), summing to 7.7 min.", "r²SCAN+U single point with band energies, 2 runs (30 atoms, 84 k-points, spin-polarised): 52 s (bands at 61 k-points) and 86 s (bands at 181 k-points) on 16 vCPUs (AMD EPYC).", "Together these used 7.2 vCPU-hours."]}}